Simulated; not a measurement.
{"formula": "La2IrPd3In2", "space_group": "P3m1", "property": "Mössbauer parameters", "of": {"nucleus": "193Ir"}, "method": {"name": "r²SCAN", "program": "dft", "known_error": "These runs use's own PAW data, which differ from the ground state's."}, "notes": ["Spin–orbit coupling is left out, which can move the gradients at and beside Ir and In. In our tests it moved some heavy elements' by next to nothing, and Bi's in Bi₂Se₃ by over half."], "structure": {"cell": {"a": 4.631, "c": 9.445}, "sites": [["La", "1a", 0, 0, 0], ["La", "1b", "1/3", "2/3", 0.4854], ["Ir", "1a", 0, 0, 0.3144], ["Pd", "1a", 0, 0, 0.675], ["Pd", "1b", "1/3", "2/3", 0.1596], ["Pd", "1b", "1/3", "2/3", 0.8206], ["In", "1c", "2/3", "1/3", 0.2549], ["In", "1c", "2/3", "1/3", 0.7463]], "relaxed_in": "r²SCAN", "starting_structure": "a calculated one from the Open Quantum Materials Database"}, "values": {"sites": {"Ir": {"isomer_shift_mm_per_s": 0.72, "quadrupole_splitting_mm_per_s": 2.02, "Vzz_1e21_V_per_m2": 13.1, "asymmetry": 0, "Vzz_axis": "along c (towards a neighbouring La)"}}}, "ground_state": {"method": "r²SCAN", "program": "dft", "energy_above_hull_meV_per_atom": 49, "magnetic_order": "none"}, "notes_on_the_results": {"notes": ["The parameters are for atoms at rest. Velocities are for the γ ray of 73 keV. The splitting has the sign of eQVzz, for the ground level's tabulated quadrupole moment Q of +751 mb (Stone, IAEA, INDC(NDS)-0833, 2021).", "By Löwdin's projections in the DFT code, Ir's d orbitals hold 8.20 electrons, and dxy + dx²−y² − (dxz + dyz)/2 − dz² is −0.10, with z along the axis of Vzz. These counts move charge from anions to cations, so they compare only between sites with like neighbours, and to about 0.03 electron. A positive imbalance makes Vzz more positive, but uneven p orbitals, which aren't counted, often outweigh it.", "The isomer shift is against Ir metal, from the density at the nucleus by a straight line that is fitted to the measured shifts of 7 sites. So few sites make the known error itself unsure, and five of them are complex ions, which we calculated in salts of our own choice."]}, "run_times": {"this_property": ["r²SCAN single point with electric field gradients (8 atoms, 2,700 k-points): 2.3 min on 4 vCPUs (Intel Xeon).", "r²SCAN single point with electric field gradients on a coarser k-mesh as a check (8 atoms, 1,344 k-points): 20 s on 4 vCPUs (AMD EPYC).", "r²SCAN single point (8 atoms, 576 k-points): 29 s on 4 vCPUs (AMD EPYC).", "Together these used 12 vCPU-minutes."]}}